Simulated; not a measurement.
{"formula": "TiPt6Zn", "space_group": "P4/mmm", "property": "Bader charges", "method": {"name": "r²SCAN, with Bader's analysis of the density", "program": "our DFT code", "known_error": "In our tests on over 100 crystals, our DFT code's and VASP's mean charges of an element differed by 0.01 e in the median, and by about 0.3 e at most, in perchlorates, where our DFT code's match a calculation with all the electrons."}, "notes": ["Sites are numbered by element in the order of the structure's list, and are given only where an element's atoms differ by 0.05 e or more.", "A Bader charge is not an oxidation state: in a salt it's usually smaller, and in an alloy it also counts how the atoms share the space.", "Our own script averages the atoms' charges, and gives any maximum of the density on a bond between two like atoms of a non-metal or metalloid to those atoms.", "Electrons between the atoms, as in an electride, count as an atom's unless the density has a maximum there.", "The values leave out spin–orbit coupling."], "structure": {"cell": {"a": 3.915, "c": 7.766}, "sites": [["Ti", "1a", 0, 0, 0], ["Pt", "1c", 0.5, 0.5, 0], ["Pt", "1d", 0.5, 0.5, 0.5], ["Pt", "4i", 0, 0.5, 0.2469], ["Zn", "1b", 0, 0, 0.5]], "relaxed_in": "r²SCAN", "starting_structure": "a calculated one from the Alexandria database"}, "values": {"mean_charges_e": {"Ti": 1.71, "Pt": -0.41, "Zn": 0.77}, "charges_of_unlike_sites_e": {"Pt1": -0.49, "Pt2": -0.32, "Pt3": -0.42}, "mean_basin_volumes_Å3": {"Ti": 8.6, "Pt": 16.7, "Zn": 10.0}}, "ground_state": {"method": "r²SCAN", "program": "our DFT code", "energy_above_hull_meV_per_atom": 0, "magnetic_order": "none"}, "run_times": {"this_property": ["Our DFT code, r²SCAN single point with Bader charges (8 atoms, 810 k-points): 24 s on 4 vCPUs (AMD EPYC)."]}}